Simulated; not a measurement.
{"formula": "FeCoAl2", "space_group": "P4/mmm", "property": "orbital make-up of the electronic states", "method": {"name": "r²SCAN, with Löwdin's projections of the states", "program": "our DFT code", "known_error": "In our tests on 61 crystals, our DFT code and VASP agreed within 0.05 eV on a centre and 1 point on a share nine times in ten, but another choice of orbitals often changes a share by 10 to 60% of itself, and typically moves a centre by 0.1 eV, or by 0.3 for an early metal's d and 0.7 for a metal's p."}, "notes": ["Our DFT code projects the states on free atoms' orbitals, made orthogonal by Löwdin's method, and our own script averages over energy, so counts and shares are approximate.", "A shell's centre is the mean energy of the middle 80% of its filled states, over all its element's atoms, and its marks are the means around their 10% and 90% points. Its count includes its share of the bonds, so a formally empty shell has one too.", "Energies are from the Fermi level, and states are counted down to −12 eV, or −17 for Al 3p. A shell may have gaps between its marks, so its centre is a mean and needn't be a level. Weight in a distant band can pull a mark far out, and the centre too.", "Densities of states are of both spins, and are converged to about 5%, except beside narrow peaks and in dips. Those at the Fermi level are averaged over about 0.1 eV, so beside a steep edge they take in its tail.", "The rest of the states lies in shells that aren't named, such as most elements' outer s, or in no orbital, as between the atoms. Most metals' empty p shells aren't projected on, so their neighbours' counts and shares take in part of that weight.", "The remaining notes are on the crystal's structure and ground state.", "r²SCAN puts the magnetic metals Cr, Fe and Co too low in energy beside many of their compounds, so one that has been made can seem unstable, most of all where that element is among its competing phases.", "r²SCAN can give a metal moments that are too large, or that the real one lacks, and can choose the wrong order."], "caution": "The crystal's structure or ground state is in some doubt; see the notes after the results.", "structure": {"cell": {"a": 4.066, "c": 2.848}, "sites": [["Fe", "1a", 0, 0, 0], ["Co", "1c", 0.5, 0.5, 0], ["Al", "2e", 0, 0.5, 0.5]], "relaxed_in": "r²SCAN", "starting_structure": "a calculated one from the Open Quantum Materials Database"}, "values": {"filled_shells": {"Fe 3d": {"electrons_per_atom": 7.0, "centre_eV": -2.15, "lower_mark_eV": -4.2, "upper_mark_eV": -0.6}, "Co 3d": {"electrons_per_atom": 8.0, "centre_eV": -1.94, "lower_mark_eV": -3.9, "upper_mark_eV": -0.8}, "Al 3p": {"electrons_per_atom": 2.3, "centre_eV": -4.21, "lower_mark_eV": -8.1, "upper_mark_eV": -1.4}}, "states_at_the_fermi_level_per_eV_per_atom": 0.44, "mean_states_per_eV_per_atom_in_ranges_from_the_fermi_level": {"−1.5 to 0 eV": 1.02, "−0.3 to 0 eV": 0.45, "0 to 0.3 eV": 0.5, "0 to 1.5 eV": 0.51}, "shares_at_the_fermi_level_percent": {"Fe 3d": 65, "Co 3d": 16, "Al 3p": 11, "the rest": 8}, "states_at_the_fermi_level_per_eV_per_atom_of_its_element": {"Fe 3d": 1.14, "Co 3d": 0.28, "Al 3p": 0.099}}, "ground_state": {"method": "r²SCAN", "program": "our DFT code", "energy_above_hull_meV_per_atom": 44, "magnetic_order": "ferrimagnetic"}, "notes_on_the_results": {"notes": ["Within 1.5 eV of the Fermi level the density of states, per eV and atom and averaged over about 0.1 eV, is highest (1.91) at −0.90 eV. It stays above half of that from −2.28 to −0.68 eV. Within 1.5 eV of the Fermi level it is lowest (0.44) at the Fermi level.", "The remaining notes are on the crystal's structure and ground state.", "Another structure of this formula, one built by analogy with a form of CoNiAl₂, in space group P4/mmm too but with its atoms arranged differently, lies 29 meV per atom below the crystal."]}, "run_times": {"this_property": ["Our DFT code, r²SCAN single point with density of states (4 atoms, 972 k-points, 5,888-point k-mesh for the density of states, spin-polarised): 38 s on 4 vCPUs (AMD EPYC)."]}}